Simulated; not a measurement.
{"formula": "TaCo5Ga4", "space_group": "P4/mmm", "property": "electric field gradients and quadrupole couplings", "method": {"name": "r²SCAN", "program": "dft", "known_error": "In our tests on 74 crystals, none a known magnet or with a U, 83 quadrupole couplings lay typically 10% from the measured ones, but small ones can be far off, and in four salts with nearly degenerate d orbitals Fe's Mössbauer splittings were mostly 1.6 to 3 times too large."}, "notes": ["The gradients are for atoms at rest. Vzz is the tensor's principal value of largest size. A coupling is the size of eQVzz/h, for the isotope's tabulated quadrupole moment Q (Stone, IAEA, INDC(NDS)-0833, 2021). A site's number counts its element's sites in the structure's order.", "Spin–orbit coupling is left out, which can move the gradients at and beside Ta. In our tests it moved some heavy elements' by next to nothing, and Bi's in Bi₂Se₃ by over half.", "The gradients are those of the magnetic state, whose order, uneven filling of the orbitals or slight distortion can give a site a gradient or an asymmetry that the structure's symmetry forbids. Where it makes a site's atoms differ, the largest is given. An NQR line leaves out the hyperfine field of that order, which would split it.", "The remaining notes are on the crystal's structure and ground state.", "r²SCAN puts the magnetic metals Cr, Fe and Co too low in energy beside many of their compounds, so one that has been made can seem unstable, most of all where that element is among its competing phases.", "r²SCAN can give a metal moments that are too large, or that the real one lacks, and can choose the wrong order."], "caution": "Some of these results are doubtful; see the notes after them.", "values": {"sites": {"Ta": {"Vzz_1e21_V_per_m2": -7.47, "asymmetry": 0.91, "isotope": "181Ta", "quadrupole_coupling_size_MHz": 573, "highest_NQR_line_MHz": 112}, "Co1": {"Vzz_1e21_V_per_m2": 2.89, "asymmetry": 0.44, "isotope": "59Co", "quadrupole_coupling_size_MHz": 29.3, "highest_NQR_line_MHz": 6.16}, "Co2": {"Vzz_1e21_V_per_m2": -1.44, "asymmetry": 0.91, "isotope": "59Co", "quadrupole_coupling_size_MHz": 14.6, "highest_NQR_line_MHz": 2.85}, "Co3": {"Vzz_1e21_V_per_m2": 1.8, "asymmetry": 0.8, "isotope": "59Co", "quadrupole_coupling_size_MHz": 18.2, "highest_NQR_line_MHz": 3.64}, "Ga1": {"Vzz_1e21_V_per_m2": -1.64, "asymmetry": 0.55, "Vzz_axis": "along c", "isotope": "69Ga", "quadrupole_coupling_size_MHz": 6.77, "highest_NQR_line_MHz": 3.55}, "Ga2": {"Vzz_1e21_V_per_m2": -0.88, "asymmetry": 0.09, "Vzz_axis": "at right angles to c", "isotope": "69Ga", "quadrupole_coupling_size_MHz": 3.63, "highest_NQR_line_MHz": 1.82}}}, "structure": {"cell": {"a": 2.885, "c": 14.761}, "sites": [["Ta", "1a", 0, 0, 0], ["Co", "1d", 0.5, 0.5, 0.5], ["Co", "2h", 0.5, 0.5, 0.1139], ["Co", "2h", 0.5, 0.5, 0.3096], ["Ga", "2g", 0, 0, 0.211], ["Ga", "2g", 0, 0, 0.4039]], "relaxed_in": "r²SCAN", "starting_structure": "a guess, made by putting other elements into a known structure and scaling its cell"}, "ground_state": {"method": "r²SCAN", "program": "dft", "energy_above_hull_meV_per_atom": 64, "magnetic_order": "antiferromagnetic"}, "notes_on_the_results": {"notes": ["By Löwdin's projections, Ga1's p orbital along the axis of Vzz holds 0.90 electrons, and the two across it 0.82 each on average; Ga2's p orbital along the axis of Vzz holds 0.83 electrons, and the two across it 0.81 each on average. These counts move charge from anions to cations, so they compare only between sites with like neighbours, and to about 0.03 electron. In our tests an imbalance of under 0.2 electron followed the gradient poorly.", "At Ta, Co1, Co2 and Co3, a coarser mesh of k-points may change the gradient by up to a quarter, or by 0.04 × 10²¹ V/m² where it is small.", "Where the asymmetry is near 1, Vzz's sign and axis say little.", "The remaining notes are on the crystal's structure and ground state.", "In its magnetic order, a distortion strains the crystal by up to 2.2%, which is averaged out in the structure that is given."]}, "run_times": {"this_property": ["r²SCAN single point with electric field gradients, 2 runs (20 atoms, spin-polarised): 3.2 min (360 k-points) and 5.0 min (880 k-points) on 16 vCPUs (Intel Xeon).", "r²SCAN single point (20 atoms, 392 k-points, spin-polarised): 3.8 min on 16 vCPUs (Intel Xeon).", "Together these used 3.2 vCPU-hours."]}}